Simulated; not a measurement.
{"formula": "Sc6Mg5Ga", "space_group": "Cmmm", "property": "relaxed structure and formation energy", "method": {"name": "r²SCAN", "program": "dft", "known_error": "On alloys and other crystals with few anions or none in our tests, it missed measured formation enthalpies by 0.05 eV per atom and volumes by 1.5% on average. Its competing phases and elements may have used any of our builds. Put on one zero, their energies agreed within 0.13 meV per atom in nine of ten, but about one magnetic run in fifty ended in another state."}, "notes": ["A learned potential took the relaxation's first steps, and DFT finished it. No distortion of lower symmetry was looked for, except any that an order of spins or orbitals brings, so the crystal may be unstable against one.", "The hull is built from a list of measured and predicted phases of these elements, in the same method. Most of those were relaxed by a learned potential and then loosely by DFT, which in a few left the potential's cell as it was.", "In our tests the cohesive energies of 22 transition metals missed by 0.4 eV per atom on average, and a compound carries its elements' errors in proportion.", "The states at the Fermi level are averaged over about 0.1 eV.", "A label such as Sc1 counts that element's sites, in the structure's order.", "The formation energy is relative to hcp Sc (ferromagnetic in r²SCAN, unlike the real metal; the moments lower that metal by about 40 meV per Sc atom), hcp Mg and α-Ga.", "Our list of phases has no other structure of this formula, so none was compared."], "caution": "Some of these results are doubtful; see the notes after them.", "structure": {"cell": {"a": 5.013, "b": 15.08, "c": 7.08}, "sites": [["Sc", "4k", 0, 0, 0.263], ["Sc", "8n", 0, 0.3404, 0.2579], ["Mg", "2b", 0.5, 0, 0], ["Mg", "4i", 0, 0.1688, 0], ["Mg", "4j", 0, 0.1737, 0.5], ["Ga", "2c", 0.5, 0, 0.5]], "relaxed_in": "r²SCAN", "before_relaxation": {"source": "a calculated one from the Alexandria database", "space_group": "Cmmm", "cell": {"a": 5.012, "b": 15.079, "c": 7.082}, "sites": [["Sc", "4k", 0, 0, 0.2624], ["Sc", "8n", 0, 0.3399, 0.2576], ["Mg", "2b", 0.5, 0, 0], ["Mg", "4i", 0, 0.1686, 0], ["Mg", "4j", 0, 0.173, 0.5], ["Ga", "2c", 0.5, 0, 0.5]]}}, "values": {"formation_energy_eV_per_atom": -0.148, "energy_above_hull_meV_per_atom": 16, "cohesive_energy_eV_per_atom": 3.11, "band_gap_eV": 0.0, "states_at_fermi_level_per_eV_per_atom": 0.92, "unenhanced_sommerfeld_coefficient_mJ_per_K2_per_mol_of_atoms": 2.18, "density_g_per_cm3": 2.86, "volume_Å3_per_atom": 22.3, "magnetic_order": "ferromagnetic", "kind_of_order_is_decided_in_this_method": false, "net_moment_μB_per_formula_unit": 0.99, "dimensions_of_bonding": 3, "is_polar": false, "nearest_neighbours_Å": {"Sc–Ga": 2.96, "Sc–Mg": 3.02}, "neighbours": {"Sc1": "2 Ga at 3.02 Å, 6 Mg (2 at 3.11, 2 at 3.12 and 2 at 3.15 Å) and 5 Sc (1 at 3.36 and 4 at 3.48 Å)", "Sc2": "1 Ga at 2.96 Å, 7 Mg at 3.02 to 3.17 Å and 6 Sc at 3.43 to 3.70 Å", "Mg1": "8 Sc (4 at 3.02 and 4 at 3.12 Å), 2 Ga at 3.54 Å and 4 Mg at 3.57 Å", "Mg2": "8 Sc (4 at 3.10, 2 at 3.15 and 2 at 3.17 Å) and 6 Mg (2 at 3.50, 2 at 3.54 and 2 at 3.57 Å)", "Mg3": "8 Sc (6 at 3.04 and 2 at 3.11 Å) and 4 Mg (2 at 3.40 and 2 at 3.54 Å)", "Ga": "8 Sc (4 at 2.96 and 4 at 3.02 Å) [cube]"}, "lowest_mixture_of_other_formulas": [{"formula": "ScMg", "space_group": "Pm-3m", "share_of_atoms": 0.708, "formation_energy_eV_per_atom": -0.039, "structure_is_from": "the Materials Project"}, {"formula": "Sc3Ga2", "space_group": "I4/mcm", "share_of_atoms": 0.208, "formation_energy_eV_per_atom": -0.643, "structure_is_from": "the Materials Project"}, {"formula": "ScMg3", "space_group": "P6_3/mmc", "share_of_atoms": 0.083, "formation_energy_eV_per_atom": -0.033, "structure_is_from": "the Materials Project"}], "energy_above_that_mixture_meV_per_atom": 16}, "notes_on_the_results": {"notes": ["The relaxed crystal is itself among the listed phases, one from Alexandria.", "The magnetic order is undecided, since the lowest states are too close to rank with confidence. DFT often gives a metal weak moments that the real one lacks, so this one's may not be real."]}, "run_times": {"relaxation_and_ground_state": ["The learned potential PET-MAD, first guess at the structure, which DFT may not use (12 atoms): 15 s on 4 vCPUs (AMD EPYC).", "r²SCAN single point, 7 runs (12 atoms): from 12 s (144 k-points, light settings) to 82 s (144 k-points, spin-polarised, light settings) on 4 vCPUs (AMD EPYC), summing to 4.3 min.", "r²SCAN single point, 5 runs (spin-polarised): from 10 s (12 atoms, 160 k-points, light settings) to 30 s (12 atoms, 320 k-points) on 16 vCPUs (AMD EPYC), summing to 97 s.", "r²SCAN relaxation, 2 runs (12 atoms, 144 k-points, spin-polarised, 5 steps): 23 to 27 s each on 16 vCPUs (AMD EPYC).", "r²SCAN single point with band energies (12 atoms, 320 k-points, bands at 190 k-points, spin-polarised): 47 s on 16 vCPUs (AMD EPYC).", "Together these used 70 vCPU-minutes."]}}